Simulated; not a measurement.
{"formula": "InB5O8(OH)2", "space_group": "C2", "property": "surface energy and band edges", "of": {"face": "(0 1 0)", "terminations": ["half a plane of H, with In at 0.15 Å beneath it as cut", "half a plane of H, with B2O2 at 1.05 Å beneath it as cut"]}, "method": {"name": "r²SCAN on a slab", "program": "dft"}, "notes": ["The cut leaves half of one plane on each side, and a face that ends in a whole plane can have very different values.", "The slab's two sides differ, so its energy and stress are their means, and any pair of numbers is in the order of the terminations.", "The slab is bare and stoichiometric. A learned potential (PET-OMat) chose its cut.", "The remaining notes are on the crystal's structure and ground state.", "The gap in r²SCAN is typically 20 to 30% too narrow, by our tests."], "caution": "Some of these results are doubtful; see the notes after them.", "values": {"mean_surface_energy_J_per_m2": null, "ionisation_energy_eV": null, "electron_affinity_eV": null}, "structure": {"cell": {"a": 4.377, "b": 7.856, "c": 8.594, "beta": 104}, "sites": [["In", "2a", 0, 0.0009, 0], ["H", "4c", 0.2197, 0.4819, 0.4248], ["B", "2b", 0, 0.7451, 0.5], ["B", "4c", 0.0966, 0.6725, 0.2246], ["B", "4c", 0.1129, 0.343, 0.22], ["O", "4c", 0.1403, 0.646, 0.3953], ["O", "4c", 0.1831, 0.5116, 0.1558], ["O", "4c", 0.2289, 0.3207, 0.819], ["O", "4c", 0.2395, 0.7075, 0.8501], ["O", "4c", 0.2466, 0.8525, 0.6037]], "relaxed_in": "r²SCAN", "starting_structure": "a calculated one from the Materials Cloud three-dimensional crystals database, as copied in the data set Massive Atomic Diversity", "slab": {"atoms": 90, "thickness_A": 19.6, "surface_cell": {"a": 4.38, "b": 8.59, "gamma": 76.0}}}, "ground_state": {"method": "r²SCAN", "program": "dft", "energy_above_hull_meV_per_atom": 0, "magnetic_order": "none"}, "notes_on_the_results": {"notes": ["As cut, the slab has an electric field inside, from a polar cut or from charge that passes between its sides, and it wasn't relaxed. Another termination of this face needn't have one. Such a field tilts a slab's levels, and makes its energy depend on its thickness. So its figures are unreliable, and none is given as a value.", "The cut breaks 5.5 B–O (1.50 Å), 5.5 H–O (1.06 to 1.34 Å) and 5.5 In–O (2.22 Å) bonds per nm², for the two new faces together."], "on_the_method": {"known_error": "None applies, since it gives no value."}}, "run_times": {"this_property": ["The learned potential PET-OMat, first guess at the structure, which DFT may not use (18 atoms): 14 s on 4 vCPUs (AMD EPYC).", "The learned potential PET-OMat, screening and relaxations of candidate slabs, 7 runs: from 3.3 min (at most 128 atoms, 1 face) to 19 min (at most 128 atoms, 12 faces) on 16 vCPUs (AMD EPYC), summing to 55 min.", "r²SCAN single point, 24 runs: from 11 s (36 atoms, 63 k-points) to 5.0 min (144 atoms, 52 k-points, cell with vacuum) on 16 vCPUs, summing to 37 min.", "r²SCAN single point, 6 runs (18 atoms): from 10 s to 17 s (both of those: 105 k-points) on 4 vCPUs (AMD EPYC), summing to 85 s.", "r²SCAN single point with band energies, 2 runs (18 atoms, bands at 1 k-point): 7 s (45 k-points) and 8 s (54 k-points) on 4 vCPUs (AMD EPYC).", "HSE06 single point with band energies (18 atoms, 45 k-points, bands at 4 k-points): 17 s on 16 vCPUs (AMD EPYC).", "Together these used 25 vCPU-hours.", "These runs were for 9 cuts of its faces together."]}}